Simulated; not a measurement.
{"formula": "CaCo2F6", "space_group": "P-31m", "property": "orbital make-up of the electronic states", "method": {"name": "r²SCAN+U (U = 2.3 eV on Co), with Löwdin's projections of the states", "program": "our DFT code", "known_error": "In our tests on eleven compounds of Cr to Ni, VASP's U, which acts on other orbitals than our DFT code's, gave the d states 1 to 9 points more of the valence edge, in one made the lowest empty state another band's, and moved the d states' centre up by up to 0.4 eV and the anion's p down by up to 0.6 in the five where those were compared, while another choice of orbitals often changes a share by 10 to 60% of itself."}, "notes": ["Our DFT code projects the states on free atoms' orbitals, made orthogonal by Löwdin's method, and our own script averages over energy, so counts and shares are approximate.", "A shell's centre is the mean energy of the middle 80% of its filled states, over all its element's atoms, and its marks are the means around their 10% and 90% points. Its count includes its share of the bonds, so a formally empty shell has one too.", "What a shell has below the lowest energy that is counted, as in the 2s bands of N, O and F, is left out, so its count can be short.", "Energies are from the valence-band top, and states are counted down to −12 eV. A shell may have gaps between its marks, so its centre is a mean and needn't be a level. Weight in a distant band can pull a mark far out, and the centre too.", "The U lowers the filled states of the shell that it acts on and raises the empty ones, so these figures depend on its size.", "The shares of the highest filled and the lowest empty state are means over any states that are degenerate with them. Those within 0.3 eV can differ, since a flatter band nearby can outweigh that state.", "The rest of the states lies in shells that aren't named, such as most elements' outer s, or in no orbital, as between the atoms. Most metals' empty p shells aren't projected on, so their neighbours' counts and shares take in part of that weight.", "The empty d shell of Ca is projected on for the shares, and not for the counts.", "The d shell of Ca is wide enough to take in part of the neighbours' states, so its weight in the filled states can be too high.", "The remaining notes are on the crystal's structure and ground state.", "In our tests on five chlorides and bromides, the gap in r²SCAN with a U was up to 1.5 eV too narrow. We have tested no fluoride, whose gap may be several eV too narrow.", "r²SCAN+U can choose the wrong magnetic order, or give one to a crystal that really has none."], "caution": "The crystal's structure or ground state is in some doubt; see the notes after the results.", "values": {"filled_shells": {"Co 3d": {"electrons_per_atom": 7.1, "centre_eV": -2.17, "lower_mark_eV": -5.4, "upper_mark_eV": -0.2}, "F 2p": {"electrons_per_atom": 5.8, "centre_eV": -3.98, "lower_mark_eV": -5.5, "upper_mark_eV": -2.2}}, "shares_within_0.3_eV_of_the_valence_band_top_percent": {"Co 3d": 88, "F 2p": 11}, "shares_within_0.3_eV_of_the_conduction_band_bottom_percent": {"Co 3d": 96, "F 2p": 3, "the rest": 1}, "shares_of_the_highest_filled_state_percent": {"Co 3d": 86, "F 2p": 14}, "shares_of_the_lowest_empty_state_percent": {"Co 3d": 99, "F 2p": 1, "the rest": 1}, "other_spins_edge_below_the_valence_band_top_eV": 0.72, "other_spins_edge_above_the_conduction_band_bottom_eV": 0.55, "top_and_bottom_have_opposite_spins": false}, "structure": {"cell": {"a": 5.313, "c": 4.817}, "sites": [["Ca", "1a", 0, 0, 0], ["Co", "2d", "1/3", "2/3", 0.5], ["F", "6k", 0.3475, 0, 0.2757]], "relaxed_in": "r²SCAN+U (U = 2.3 eV on Co)", "starting_structure": "a calculated one from the Alexandria database"}, "ground_state": {"method": "r²SCAN+U", "program": "our DFT code", "energy_above_hull_meV_per_atom": 26, "magnetic_order": "ferromagnetic", "kind_of_order_is_decided_in_this_method": false}, "notes_on_the_results": {"notes": ["The remaining notes are on the crystal's structure and ground state.", "The magnetic order is undecided, since the lowest states are too close to rank with confidence.", "The gap depends on the order: in r²SCAN+U and on the same k-points, another state, with opposed spins and no net moment, has a gap that is 0.05 eV wider.", "The electrons with a U may settle in several states, and this is the lowest that a search found in this cell."]}, "run_times": {"this_property": ["Our DFT code, r²SCAN+U single point with density of states, 2 runs (9 atoms, 180 k-points, 12×12×12 k-mesh for the density of states, spin-polarised): 18 to 19 s each on 16 vCPUs (AMD EPYC).", "Of these, the runs added for the analysis of the shells (methods run: r²SCAN+U) used 5.1 vCPU-minutes.", "Of these, the runs added for the analysis of the band edges (methods run: r²SCAN+U) used 4.8 vCPU-minutes.", "A calculation may also rest on runs that weren't added for it."]}}